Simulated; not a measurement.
{"formula": "BaTeS2", "space_group": "Imm2", "property": "orbital make-up of the electronic states", "method": {"name": "r²SCAN+rVV10, with Löwdin's projections of the states", "program": "our DFT code", "known_error": "In our tests on 61 crystals, our DFT code and VASP agreed within 0.05 eV on a centre and 1 point on a share nine times in ten, but another choice of orbitals often changes a share by 10 to 60% of itself, and typically moves a centre by 0.1 eV, or by 0.3 for an early metal's d and 0.7 for a metal's p."}, "notes": ["Our DFT code projects the states on free atoms' orbitals, made orthogonal by Löwdin's method, and our own script averages over energy, so counts and shares are approximate.", "A shell's centre is the mean energy of the middle 80% of its filled states, over all its element's atoms, and its marks are the means around their 10% and 90% points. Its count includes its share of the bonds, so a formally empty shell has one too.", "Energies are from the valence-band top, and states are counted down to −17 eV. A shell may have gaps between its marks, so its centre is a mean and needn't be a level. Weight in a distant band can pull a mark far out, and the centre too.", "The shares of the highest filled and the lowest empty state are means over any states that are degenerate with them. Those within 0.3 eV can differ, since a flatter band nearby can outweigh that state.", "The rest of the states lies in shells that aren't named, such as most elements' outer s, or in no orbital, as between the atoms. Most metals' empty p shells aren't projected on, so their neighbours' counts and shares take in part of that weight.", "The empty d shell of Ba is projected on for the shares, and not for the counts.", "The d shell of Ba is wide enough to take in part of the neighbours' states, so its weight in the filled states can be too high.", "These states are calculated without spin–orbit coupling, which would split Ba 5p and Te 5p.", "The remaining notes are on the crystal's structure and ground state.", "Without spin–orbit coupling, a narrow gap in r²SCAN+rVV10 of a compound of Sb, Te, Hg or Tl can be too wide as well as too narrow."], "caution": "The crystal's structure or ground state is in some doubt; see the notes after the results.", "values": {"filled_shells": {"Ba 5p": {"electrons_per_atom": 6.0, "centre_eV": -12.91, "lower_mark_eV": -13.6, "upper_mark_eV": -12.1}, "Te 5s": {"electrons_per_atom": 1.8, "centre_eV": -11.79, "lower_mark_eV": -14.9, "upper_mark_eV": -8.2}, "Te 5p": {"electrons_per_atom": 3.9, "centre_eV": null, "lower_mark_eV": null, "upper_mark_eV": -0.7}, "S 3p": {"electrons_per_atom": 4.9, "centre_eV": -2.81, "lower_mark_eV": -5.4, "upper_mark_eV": -1.2}}, "shares_within_0.3_eV_of_the_valence_band_top_percent": {"Te 5p": 48, "S 3p": 45, "Ba 5d": 5, "the rest": 2}, "shares_within_0.3_eV_of_the_conduction_band_bottom_percent": {"Te 5p": 38, "S 3p": 32, "Ba 5d": 14, "Te 5s": 1, "the rest": 14}, "shares_of_the_highest_filled_state_percent": {"Te 5p": 56, "S 3p": 41, "Ba 5d": 2, "the rest": 2}, "shares_of_the_lowest_empty_state_percent": {"Te 5p": 38, "S 3p": 29, "Ba 5d": 15, "the rest": 18}}, "structure": {"cell": {"a": 5.018, "b": 8.851, "c": 5.477}, "sites": [["Ba", "2a", 0, 0, 0], ["Te", "2b", 0, 0.5, 0.0164], ["S", "4d", 0, 0.3016, 0.3168]], "relaxed_in": "r²SCAN+rVV10", "starting_structure": "a calculated one from the Alexandria database"}, "ground_state": {"method": "r²SCAN+rVV10", "program": "our DFT code", "energy_above_hull_meV_per_atom": 62, "magnetic_order": "none"}, "notes_on_the_results": {"notes": ["Part of Te 5p lies far down, among the s bands, which pull its lower mark down to −8.5 eV, and can pull its centre too, which comes out at −3.63 eV, so neither is given as a value.", "The highest energy at which Ba 5p holds most of the states is −11.79 eV, and the next band begins 1.40 eV above that.", "The remaining notes are on the crystal's structure and ground state.", "The crystal's relaxation moved far from the starting structure.", "The crystal's relaxation began in space group Cm with 4 atoms in the primitive cell, and ended within 0.03 Å of the higher symmetry of space group Imm2."]}, "run_times": {"this_property": ["Our DFT code, r²SCAN+rVV10 single point with density of states, 2 runs (4 atoms, 6×6×6 k-mesh, 13×13×13 k-mesh for the density of states): 21 to 23 s each on 16 vCPUs (AMD EPYC).", "Of these, the runs added for the analysis of the shells (methods run: r²SCAN+rVV10) used 6.1 vCPU-minutes.", "Of these, the runs added for the analysis of the band edges (methods run: r²SCAN+rVV10) used 5.6 vCPU-minutes.", "A calculation may also rest on runs that weren't added for it."]}}